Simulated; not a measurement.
{"formula": "CaIn2F8", "space_group": "C2/m", "property": "elastic stiffness", "method": {"name": "r²SCAN, from the stresses under strains of about 1% with the atoms relaxed, at 0 K", "program": "dft", "known_error": "In our tests of r²SCAN on semiconductors and insulators without moments, the bulk modulus was typically 6% from the measured one (167 crystals), and the shear modulus 4%, mostly too high (57)."}, "notes": ["The constants are the independent ones, in Voigt's notation, with x along a and y in the plane of a and b.", "The remaining notes are on the crystal's structure and ground state.", "The gap of a halide in r²SCAN is typically 25 to 35% too narrow, by our tests."], "structure": {"cell": {"a": 6.583, "b": 9.733, "c": 4.075, "beta": 102.3}, "sites": [["Ca", "2a", 0, 0, 0], ["In", "4h", 0, 0.3213, 0.5], ["F", "4g", 0, 0.2434, 0], ["F", "4i", 0.3771, 0, 0.202], ["F", "8j", 0.1911, 0.1337, 0.5791]], "relaxed_in": "r²SCAN", "starting_structure": "a calculated one from the Alexandria database"}, "values": {"bulk_modulus_GPa": null, "shear_modulus_GPa": null, "young_modulus_GPa": null, "poisson_ratio": null, "elastically_stable": false, "elastic_constants_GPa": {"C11": 213, "C12": 69.2, "C13": 58.7, "C22": 218, "C23": 72.8, "C33": 162, "C44": 20.7, "C55": 49.1, "C66": -2.3, "C15": -6.0, "C25": -9.1, "C35": -13.0, "C46": -15.4}, "density_g_per_cm3": 5.49}, "ground_state": {"method": "r²SCAN", "program": "dft", "energy_above_hull_meV_per_atom": 31, "magnetic_order": "none"}, "notes_on_the_results": {"notes": ["The crystal is mechanically unstable, and has no moduli: a strain in the proportions ε₄ = 0.5, ε₆ = 1 lowers its energy."]}, "run_times": {"this_property": ["r²SCAN relaxation in a fixed cell for the elastic constants, 9 runs (11 atoms, 160 k-points): from 7 s (1 step) to 19 s (5 steps) on 16 vCPUs, summing to 2.0 min."]}}